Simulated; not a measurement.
{"formula": "RbBr", "space_group": "Fm-3m", "property": "the gap in a hybrid made for molecules, with unscreened exchange at long range", "method": {"name": "a long-range corrected hybrid, starting from the crystal as relaxed in r²SCAN+rVV10", "program": "dft", "settings": {"hybrid": "LC-wPBE"}, "run_in": "LC-ωPBE", "as_run": ["The DFT code calculated the crystal as relaxed in r²SCAN+rVV10, with no atom moved, in LC-ωPBE, which has no exact exchange at short range and 100% at long range, on PBE."], "in_general": "CAM-B3LYP (Yanai et al., 2004) and LC-ωPBE (Vydrov and Scuseria, 2006) lack a crystal's screening. Spin–orbit coupling and zero-point motion are left out. Allowing for those, in our tests CAM-B3LYP's gaps were 1 to 3 eV too wide in semiconductors and main-group oxides, and LC-ωPBE's 4 to 5, reaching 5 and 7 with partly filled d shells. CAM-B3LYP was within about 1 eV in alkali halides and alkaline-earth fluorides. The DFT code gives the levels and the moments. Our own scripts find the band edges, taking levels between the k-mesh's points from a like hybrid of shorter range."}, "notes": ["The DFT code calculated the crystal as relaxed in r²SCAN+rVV10, with no atom moved, in LC-ωPBE, which has no exact exchange at short range and 100% at long range, on PBE."], "values": {"band_gap_by_LC-ωPBE_in_eV": 10.63}, "structure": {"cell": {"a": 6.847}, "sites": [["Rb", "4a", 0, 0, 0], ["Br", "4b", 0.5, 0.5, 0.5]], "relaxed_in": "r²SCAN+rVV10", "starting_structure": "a measured one from the Crystallography Open Database"}, "notes_on_the_results": {"notes": ["Band gap (LC-ωPBE): 10.63 eV, direct, at Γ. r²SCAN+rVV10's own gap is 4.86 eV, and direct."]}, "run_times": {"this_calculation": ["LC-ωPBE single point (2 atoms, 4×4×4 k-mesh): 3 s on 16 vCPUs (Intel Xeon)."]}}